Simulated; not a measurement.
{"material": "amorphous SiO₂/largely crystalline HfO₂ with an oxide layer of 75% Li and 25% Y", "family": "dipole layers between amorphous silica and largely crystalline hafnia", "design": {"dopant": "Y", "codopant": "Li", "share": 75}, "added_cations_1e14_per_cm2": {"Li": 5.44, "Y": 1.81}, "method": "Learned potentials made this structure. NEP89 quenched the two films, and PET-MAD relaxed them, and then, with every mass set to 25 u, melted the middle of the stack at 5000 K, held it at 3200 K for 4.5 ps, cooled it to 1400 K in 9 ps and then to 100 K, and relaxed it. r²SCAN at 500 eV (PAW, Γ point, dipole correction) then relaxed it for up to 12 steps, towards 0.12 eV/Å. Atoms tagged 0 stayed where the potentials put them, and those tagged 2 moved as one body. The undoped stacks' and crystalline oxides' values were calculated beforehand in the DFT code, with the same PAW files. A threshold shift is the vacuum step of a blank, which is the same stack with a layer of HfO₂, less this stack's.", "check_against_measurements": "This method missed its check: for six elements, differences between mean shifts were 0.32 V off, where 0.25 was allowed and predicting no change gives 0.44. That supports a large change's direction, and not its size. The other quantities are unchecked. No measured shift was compared for Li. Measured with Y alone, in other stacks: −0.14 V for 0.1 nm of its oxide, and −0.22 V for 0.7 nm (Zheng et al., IEEE Transactions on Electron Devices, 2022).", "limits": "There is no silicon channel, gate metal or fixed charge, and the layer was put at the interface by hand. The potentials have no explicit long-range electrostatics. PET-MAD's energies favour large dipoles more than r²SCAN's do, so it probably exaggerates differences between layers. The slab's free faces can set its gap. The melt's height is fixed by an assumed volume for each oxide, which the added thickness mostly repeats.", "note": "This is one small glass. Its step scatters from glass to glass by 0.6 to 1.2 V, depending on the layer, so only the mean of many is a prediction. A state's shares are as the DFT code divides it among the atoms, and another division would give other shares.", "zero_of_the_shifts": "The blank only adds HfO₂ to HfO₂, which should shift nothing, yet its vacuum step lies 0.26 ± 0.05 V from that of the stack with no layer, for an unknown cause. So the zero of these shifts is unsure by about that much, and those from the blank were mostly more negative than the measured ones.", "threshold_shift_of_all_cells_V": {"mean": -0.751, "standard_error": 0.082, "cells": 127, "mean_from_the_stack_with_no_layer": -0.49}, "r2SCAN": {"vacuum_step_hafnia_less_silica_eV": -0.845, "slab_gap_eV": 4.06, "highest_filled_state_shares": {"O": 0.95, "Si": 0.0, "Hf": 0.05, "Li": 0.0, "Y": 0.0}, "lowest_empty_state_shares": {"O": 0.44, "Si": 0.01, "Hf": 0.49, "Li": 0.02, "Y": 0.04}, "threshold_shift_V": -0.431, "largest_force_left_eV_per_angstrom": 0.094, "dopants": {"Li": {"effective_coordination_number": 3.15, "oxygen_bond_angstrom": 1.989, "share_of_its_oxygens_on_Si": 0.47, "share_of_its_oxygens_on_Hf": 0.76}, "Y": {"effective_coordination_number": 5.16, "oxygen_bond_angstrom": 2.268, "share_of_its_oxygens_on_Si": 0.67, "share_of_its_oxygens_on_Hf": 0.33}}, "Si_O_Si_bridges": 42, "oxygens_on_one_Si": 12, "O_O_bonds": 0}, "structure_from_the_learned_potentials": {"cell_angstrom": [10.5, 10.5, 28.0], "elements": "O O O O O O Si O Si Si Si O O O O O Si Si Si O O O O O O Si Si Si O O O Si O O O O Si O O O O Si O O O O Si Si O O Si Si O O Si O O O O O Si Si Si Si O O O Si O O O Si O O Hf O O Hf Hf Hf O O O Hf O O O O Hf O O O Hf O O Hf O O O O Hf O Hf O O Hf O O O O O O Hf Hf Hf O Hf Hf O O O Hf Hf O Hf O O O Hf O Hf O O O O O O O O Hf Hf O O Hf Li Li Y O Li O Li O Y O Li O O Li", "tags": "01000110010010111010110110011101111010000110111101110000110000011010101022221112112112212212212122211122122221112211111112221112121121212122221111111111111111", "positions_angstrom": [[2.609, 7.785, 8.365], [10.45, 7.665, 18.142], [5.663, 5.964, 8.582], [4.306, 8.141, 6.416], [8.296, 1.01, 6.253], [0.06, 10.261, 13.022], [10.323, 6.963, 13.558], [8.242, 5.737, 7.577], [5.286, 4.387, 8.516], [9.344, 3.234, 11.266], [10.488, 8.053, 6.531], [6.395, 3.799, 7.506], [3.377, 6.307, 11.666], [2.153, 3.563, 5.797], [5.604, 4.125, 10.1], [1.402, 1.048, 10.001], [2.179, 7.321, 11.956], [8.825, 5.439, 6.09], [1.278, 7.363, 9.147], [3.838, 4.085, 7.854], [4.037, 1.382, 9.628], [1.131, 6.296, 12.773], [0.274, 1.742, 6.086], [6.605, 1.525, 12.921], [4.408, 4.6, 13.886], [6.728, 1.001, 6.583], [0.624, 3.317, 6.331], [9.564, 9.456, 12.055], [7.498, 6.352, 10.005], [9.925, 9.758, 10.501], [6.477, 1.127, 8.211], [5.367, 0.494, 9.277], [9.58, 3.139, 12.834], [6.07, 0.135, 10.698], [6.309, 5.559, 12.276], [6.797, 8.0, 7.601], [1.073, 4.221, 9.341], [1.538, 8.068, 6.013], [9.853, 0.628, 8.281], [2.889, 5.972, 6.341], [6.051, 10.086, 6.16], [5.949, 5.088, 13.821], [2.397, 3.487, 9.929], [4.785, 4.361, 5.437], [2.913, 2.215, 12.016], [1.343, 5.772, 9.209], [2.716, 1.94, 10.448], [10.314, 0.678, 9.827], [9.567, 6.902, 5.793], [0.006, 4.095, 10.538], [7.07, 2.186, 14.34], [6.548, 0.018, 12.254], [9.976, 4.324, 5.761], [4.895, 9.647, 8.481], [7.15, 6.618, 8.394], [6.222, 2.207, 5.6], [6.425, 6.292, 14.805], [1.385, 7.915, 10.654], [7.487, 4.775, 5.328], [0.604, 3.731, 7.885], [3.409, 4.463, 6.32], [5.507, 8.925, 7.163], [6.265, 3.812, 5.886], [6.813, 5.055, 10.823], [5.617, 9.584, 13.188], [0.049, 7.833, 8.182], [9.384, 1.764, 10.592], [2.859, 7.511, 6.781], [7.952, 3.944, 10.972], [9.984, 9.557, 6.182], [5.247, 9.848, 16.952], [9.77, 0.587, 6.674], [8.856, 3.583, 20.658], [1.863, 8.834, 20.665], [7.107, 10.248, 21.144], [3.607, 1.188, 22.673], [8.74, 10.428, 17.114], [3.544, 0.515, 17.306], [1.95, 2.701, 15.795], [5.358, 2.335, 22.246], [2.413, 4.466, 16.617], [9.368, 5.791, 14.07], [3.612, 8.879, 22.624], [0.1, 0.796, 17.262], [3.196, 7.338, 18.43], [1.86, 6.112, 20.856], [7.109, 6.439, 22.668], [10.158, 2.749, 17.091], [7.108, 4.998, 21.142], [1.859, 3.584, 20.661], [7.207, 4.886, 18.92], [5.362, 3.581, 20.66], [3.608, 10.247, 21.147], [8.254, 7.769, 16.546], [8.858, 8.832, 20.662], [7.017, 6.23, 16.894], [0.11, 6.438, 22.67], [5.357, 0.86, 20.858], [7.109, 1.189, 22.668], [6.97, 3.821, 14.201], [9.486, 3.935, 14.752], [3.299, 1.223, 15.366], [8.858, 2.336, 22.244], [3.61, 3.63, 22.618], [3.547, 9.887, 19.012], [1.861, 7.583, 22.248], [1.859, 0.862, 20.857], [0.108, 1.19, 22.671], [3.61, 6.437, 22.669], [4.965, 1.758, 17.975], [0.643, 1.057, 15.35], [3.842, 4.626, 19.007], [0.109, 10.249, 21.146], [3.609, 4.998, 21.142], [8.669, 8.673, 18.363], [0.147, 10.148, 18.995], [5.657, 3.521, 18.595], [3.757, 5.674, 17.353], [5.173, 7.157, 16.977], [2.645, 8.548, 12.904], [6.192, 1.434, 15.462], [5.359, 7.584, 22.244], [1.859, 2.335, 22.246], [0.108, 8.88, 22.622], [5.244, 8.511, 18.516], [1.817, 9.71, 16.886], [6.944, 9.997, 18.953], [8.858, 0.859, 20.856], [1.629, 8.58, 18.606], [5.357, 8.832, 20.659], [6.832, 0.762, 17.305], [7.024, 7.474, 18.68], [5.359, 6.11, 20.854], [7.453, 2.406, 18.235], [7.106, 8.881, 22.618], [0.374, 7.854, 14.793], [7.109, 3.632, 22.62], [1.988, 1.818, 17.696], [0.106, 3.631, 22.617], [0.108, 4.999, 21.143], [8.859, 7.584, 22.247], [8.86, 6.111, 20.856], [0.1, 4.759, 19.057], [9.02, 3.909, 18.364], [4.858, 0.591, 14.374], [6.75, 8.128, 14.295], [1.541, 9.678, 14.471], [8.638, 4.873, 16.567], [9.969, 1.361, 13.725], [8.583, 2.058, 14.872], [9.997, 7.071, 16.322], [5.462, 4.611, 16.936], [2.712, 4.375, 12.587], [8.04, 9.922, 12.338], [4.476, 8.29, 12.492], [0.986, 3.774, 14.429], [9.572, 7.876, 12.441], [1.749, 3.697, 18.773]]}, "structure_after_r2SCAN": {"cell_angstrom": [10.5, 10.5, 28.0], "elements": "O O O O O O Si O Si Si Si O O O O O Si Si Si O O O O O O Si Si Si O O O Si O O O O Si O O O O Si O O O O Si Si O O Si Si O O Si O O O O O Si Si Si Si O O O Si O O O Si O O Hf O O Hf Hf Hf O O O Hf O O O O Hf O O O Hf O O Hf O O O O Hf O Hf O O Hf O O O O O O Hf Hf Hf O Hf Hf O O O Hf Hf O Hf O O O Hf O Hf O O O O O O O O Hf Hf O O Hf Li Li Y O Li O Li O Y O Li O O Li", "tags": "01000110010010111010110110011101111010000110111101110000110000011010101022221112112112212212212122211122122221112211111112221112121121212122221111111111111111", "positions_angstrom": [[2.609, 7.785, 8.365], [10.405, 7.506, 17.863], [5.663, 5.964, 8.582], [4.306, 8.141, 6.416], [8.296, 1.01, 6.253], [0.185, 10.113, 12.845], [10.443, 6.847, 13.449], [8.242, 5.737, 7.577], [5.286, 4.387, 8.516], [9.339, 3.157, 11.211], [10.488, 8.053, 6.531], [6.395, 3.799, 7.506], [3.486, 6.232, 11.504], [2.153, 3.563, 5.797], [5.608, 4.088, 10.079], [1.439, 0.985, 9.94], [2.328, 7.262, 11.867], [8.825, 5.439, 6.09], [1.281, 7.35, 9.144], [3.838, 4.085, 7.854], [4.084, 1.364, 9.647], [1.269, 6.224, 12.668], [0.274, 1.742, 6.086], [6.679, 1.389, 12.77], [4.399, 4.526, 13.771], [6.728, 1.001, 6.583], [0.624, 3.317, 6.331], [9.66, 9.294, 11.931], [7.516, 6.339, 9.988], [9.979, 9.641, 10.376], [6.477, 1.127, 8.211], [5.397, 0.466, 9.278], [9.48, 3.046, 12.783], [6.141, 0.001, 10.635], [6.343, 5.498, 12.207], [6.797, 8.0, 7.601], [1.09, 4.195, 9.344], [1.538, 8.068, 6.013], [9.853, 0.628, 8.281], [2.889, 5.972, 6.341], [6.051, 10.086, 6.16], [5.952, 4.976, 13.72], [2.419, 3.446, 9.922], [4.785, 4.361, 5.437], [2.888, 2.126, 11.998], [1.334, 5.754, 9.234], [2.731, 1.881, 10.426], [10.351, 0.607, 9.804], [9.567, 6.902, 5.793], [0.047, 4.012, 10.553], [7.065, 2.075, 14.193], [6.656, -0.141, 12.17], [9.976, 4.324, 5.761], [4.895, 9.647, 8.481], [7.15, 6.618, 8.394], [6.222, 2.207, 5.6], [6.443, 6.168, 14.692], [1.454, 7.906, 10.644], [7.487, 4.775, 5.328], [0.604, 3.731, 7.885], [3.409, 4.463, 6.32], [5.507, 8.925, 7.163], [6.265, 3.812, 5.886], [6.846, 5.008, 10.761], [5.783, 9.39, 13.116], [0.049, 7.833, 8.182], [9.425, 1.666, 10.6], [2.859, 7.511, 6.781], [7.981, 3.884, 10.817], [9.984, 9.557, 6.182], [5.272, 9.68, 16.699], [9.77, 0.587, 6.674], [8.844, 3.398, 20.4], [1.851, 8.649, 20.407], [7.094, 10.063, 20.885], [3.594, 1.003, 22.414], [8.752, 10.297, 16.857], [3.565, 0.316, 17.085], [2.103, 2.48, 15.44], [5.346, 2.15, 21.988], [2.462, 4.235, 16.331], [9.551, 5.662, 14.044], [3.6, 8.694, 22.365], [0.124, 0.675, 17.002], [3.085, 7.135, 18.101], [1.847, 5.928, 20.597], [7.097, 6.254, 22.409], [10.112, 2.605, 16.872], [7.096, 4.813, 20.884], [1.847, 3.4, 20.402], [7.177, 4.728, 18.687], [5.349, 3.396, 20.401], [3.595, 10.062, 20.888], [8.173, 7.674, 16.262], [8.846, 8.647, 20.403], [7.018, 6.056, 16.75], [0.097, 6.254, 22.411], [5.344, 0.676, 20.599], [7.096, 1.004, 22.41], [6.931, 3.693, 14.065], [9.582, 3.764, 14.688], [3.322, 0.851, 15.075], [8.845, 2.151, 21.985], [3.597, 3.445, 22.359], [3.55, 9.68, 18.756], [1.848, 7.398, 21.989], [1.846, 0.677, 20.599], [0.095, 1.005, 22.412], [3.598, 6.252, 22.41], [4.947, 1.588, 17.742], [0.661, 0.984, 15.092], [3.822, 4.463, 18.742], [0.096, 10.064, 20.888], [3.596, 4.813, 20.883], [8.681, 8.548, 18.092], [0.115, 9.996, 18.737], [5.63, 3.351, 18.345], [3.738, 5.492, 17.078], [5.178, 6.988, 16.819], [2.86, 8.431, 12.836], [6.141, 1.314, 15.271], [5.347, 7.4, 21.985], [1.846, 2.15, 21.987], [0.095, 8.695, 22.363], [5.283, 8.364, 18.279], [1.786, 9.588, 16.67], [6.932, 9.842, 18.697], [8.846, 0.674, 20.597], [1.592, 8.401, 18.34], [5.344, 8.648, 20.4], [6.862, 0.626, 17.055], [7.074, 7.324, 18.474], [5.347, 5.925, 20.595], [7.431, 2.253, 18.012], [7.094, 8.696, 22.36], [0.481, 7.783, 14.649], [7.096, 3.447, 22.361], [2.028, 1.69, 17.363], [0.093, 3.446, 22.358], [0.096, 4.814, 20.884], [8.847, 7.4, 21.988], [8.847, 5.926, 20.597], [0.103, 4.59, 18.81], [9.006, 3.743, 18.162], [4.939, 0.257, 14.232], [7.01, 8.014, 14.449], [1.686, 9.605, 14.295], [8.648, 4.754, 16.402], [9.889, 1.157, 13.561], [8.553, 1.92, 14.787], [9.922, 6.916, 16.039], [5.47, 4.445, 16.693], [2.737, 4.322, 12.432], [8.168, 9.825, 12.24], [4.713, 7.951, 12.504], [1.056, 3.611, 14.196], [9.642, 7.714, 12.32], [1.75, 3.527, 18.48]]}, "run_times": ["melt and quench of 2 cells with the learned potential PET-MAD, 64 runs (158 atoms): 1,985 to 5,179 s each on 4 vCPUs (AMD EPYC, Intel Xeon).", "r²SCAN relaxation, 127 runs (158 atoms): 90 to 595 s each on 16 vCPUs (AMD EPYC, Intel Xeon).", "HSE06 single point, 4 runs (158 atoms): 403 to 1,016 s each on 16 vCPUs (AMD EPYC, Intel Xeon)."]}